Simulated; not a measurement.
{"formula": "Fe7RhN2", "space_group": "Fm-3m", "property": "magnetocrystalline anisotropy and orbital moments", "method": {"name": "r²SCAN with spin–orbit coupling, by second variation with a local stand-in for r²SCAN's exchange–correlation kernel in the spins' response", "program": "dft", "known_error": "We haven't tested its orbital moments against measurements."}, "notes": ["Orbital moments are means over a site's atoms, within atomic spheres, in second variation, and positive where parallel to the atom's spin.", "The finest k-mesh has 343 points, with 71 empty bands and a smearing of 0.1 eV.", "An element's sites are numbered as they come in the structure.", "The remaining notes are on the crystal's structure and ground state.", "r²SCAN can give a metal moments that are too large, or that the real one lacks, and can choose the wrong order."], "caution": "The crystal's structure or ground state is in some doubt; see the notes after the results.", "structure": {"cell": {"a": 7.626}, "sites": [["Fe", "4a", 0, 0, 0], ["Fe", "24d", 0, 0.25, 0.25], ["Rh", "4b", 0.5, 0.5, 0.5], ["N", "8c", 0.25, 0.25, 0.25]], "relaxed_in": "r²SCAN", "starting_structure": "a calculated one, made by putting other elements into a structure from the Materials Project or the Crystallography Open Database and relaxing it with the learned potential PET-OMat"}, "values": {"anisotropy_constant_MJ_per_m3": null, "spin_magnetisation_T": 2.12, "orbital_moments_μB": {"spins along a": {"Fe1": 0.051, "Fe2": 0.061, "Rh": 0.07, "N": 0.003}}}, "ground_state": {"method": "r²SCAN", "program": "dft", "energy_above_hull_meV_per_atom": 36, "magnetic_order": "ferromagnetic"}, "notes_on_the_results": {"notes": ["Spin–orbit coupling is added to the collinear state by second variation. In r²SCAN the spin moments within atomic spheres are Fe1 3.10, Fe2 2.60, Rh 0.94, N 0.05 μB.", "The crystal and its order are cubic, so to second order in the coupling no direction is favoured. The fourth-order constant that is left isn't calculated. In a metal it is usually some hundredths of a MJ/m³, but can be much more where an atom has a large orbital moment.", "The remaining notes are on the crystal's structure and ground state.", "The ground state leaves out spin–orbit coupling, which is strong on Rh, and can change or remove the moments, and with them the order and any gap."]}, "run_times": {"this_property": ["r²SCAN single point with force-theorem magnetic anisotropy (10 atoms, 7×7×7 k-mesh, spin-polarised): 44 s on 4 vCPUs (AMD EPYC)."]}}